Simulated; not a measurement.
{"title": "Diffusion of Mg through RhAl, by Al vacancies", "series": ["Guests in RhAl, on the Al site", "Mg in intermetallic compounds, on a host atom's site"], "method": "Plane-wave PAW DFT in our DFT code, in a neutral periodic cell of the ideal crystal, of fixed size, at 0 K, with no zero-point energy or spin–orbit coupling. The learned potential PET-OMat-S 1.0 proposed starting structures, and gives none of the values. r²SCAN relaxed them with quicker settings: a 2×2×2 k-mesh, a smearing of 0.2 eV, coarser grids, larger cores for a host's late metals, and plane waves that fade out around 390 eV. r²SCAN's energies are single points at those structures, on a 8×8×8 mesh (interpolated from a coarser one) with that cutoff at 450 eV and a search for lower electronic and magnetic states, and are extrapolated from a smearing of 0.1 eV to none. PBEsol, RPBE and optB86b-vdW gave single points on the coarse mesh, with spin only where r²SCAN has moments and with those structures stretched to each one's own lattice, and take r²SCAN's correction for the mesh.", "search": "The potential found 11 forms and tried 75 paths between them. r²SCAN then made 10 relaxations, screened the saddles that could matter by single points, and made 2 climbing-image elastic bands, from bent starts. No saddle's vibrations were calculated. The search allows one vacancy, within 5.4 Å of the guest, and at most one host atom on a wrong site, so it leaves out clusters of vacancies. This is diffusion through the perfect lattice, while in a real film grain boundaries are often much faster.", "definitions": "The migration barrier is the highest saddle of the lowest path found on which the guest can travel without end, over the defect's lowest form. The pair has to travel as a whole, so the vacancy must also get round the guest, or leave it and come back. A binding energy is positive where the two attract. The activation energies are the highest saddle over the lone guest on its site, with and without the cost of making the vacancy, and hold at low temperature while few guests are paired. But where a vacancy costs less than the binding energy, most guests on these sites are paired in equilibrium, so the one with equilibrium vacancies counts from the pair, and equals the migration barrier. Clusters aren't allowed for. A guest that prefers another sort of site has to pay that difference too. A removed host atom goes to a reservoir at either of two limits. Each is where the host meets that pure element (face-centred cubic Rh; face-centred cubic Al) or, if that comes first, where the other element's vacancies cost nothing. Each method has its own limits, which are named as in r²SCAN. These are outer bounds, which ignore antisites, the host's other compounds and any that the guest would form. A relaxation volume is by how much the defect would swell a free crystal, and directions are on the conventional cell's three axes.", "known_errors": "Against measurements, the main method's activation energies with equilibrium vacancies, taken at a pure element's chemical potential or midway between the two and not at these records' narrower limits, were 51% off on average (2.25 eV, and at worst 101% too high, for Mo in MoSi₂) for 10 cases in TiC, ZrC, NbC, NiAl, MoSi₂, TiSi₂, CoSi₂ and TiN, and 9 were too high. That misses our mark for the values. The other functionals erred alike. The cell's size and the search's limits explain a part. The rest, which wasn't tested, is probably that real samples are off stoichiometry, and diffuse by clusters of defects or along boundaries. So diffusion in a real film may be many decades faster. The barrier wasn't checked apart from the other terms. In tests, a final mesh 1.6 times as dense moved 9 barriers by 0.01 eV on average (0.4% of their size, and 0.03 eV at most), and 21 vacancies' formation energies by 0.03 eV on average (1.4% of their size, and 0.13 eV at most). Cells of twice the size moved 14 barriers by 0.09 eV on average (3.0% of their size, and 0.39 eV at most), and 12 vacancies' formation energies by 0.07 eV on average (2.3% of their size, and 0.29 eV at most). VASP in our DFT code's place moved 7 barriers by 0.01 eV on average (0.3% of their size, and 0.02 eV at most), and 4 vacancies' formation energies by 0.01 eV on average (0.3% of their size, and 0.02 eV at most). The search can miss a lower path or form. Of 53 routes that a test searched again, twice as hard and with other potentials, 4 ended with a saddle or a resting form over 0.1 eV lower, and 2 with one that much higher, by up to 23% of the barrier. Binding energies are less sure in proportion. The denser mesh moved 7 of them by 0.03 eV on average (9% of their size, and 0.06 eV at most), and the larger cells moved 10 by 0.04 eV (10%, and 0.14 eV at most).", "host": {"name": "RhAl", "structure": "CsCl type", "space_group": "Pm-3m (221)", "r²SCAN lattice constants, Å": [2.979, 2.979, 2.979], "r²SCAN bulk modulus, GPa": 213, "supercell": "108 sites, at least 12.64 Å from their images", "formation energy, eV per atom": {"r²SCAN": -1.16, "PBEsol": -1.09, "RPBE": -1.06, "optB86b-vdW": -1.07}, "r²SCAN mean Bader charges, e": {"Rh": -2.15, "Al": 2.15}, "r²SCAN chemical potentials, in eV from the pure elements'": {"Rh-rich (where Al vacancies cost nothing)": {"Rh": -0.2, "Al": -2.13}, "Al-rich (where Rh vacancies cost nothing)": {"Rh": -1.98, "Al": -0.34}}}, "values": {"migration barrier, eV": {"r²SCAN": 2.2, "PBEsol": 2.13, "RPBE": 1.95, "optB86b-vdW": 2.03}, "vacancy's formation energy, eV": {"against pure Al": {"r²SCAN": 2.13, "PBEsol": 2.22, "RPBE": 1.89, "optB86b-vdW": 2.02}, "Rh-rich (where Al vacancies cost nothing)": {"r²SCAN": 0.0, "PBEsol": 0.05, "RPBE": 0.0, "optB86b-vdW": 0.0}, "Al-rich (where Rh vacancies cost nothing)": {"r²SCAN": 1.78, "PBEsol": 1.98, "RPBE": 1.59, "optB86b-vdW": 1.73}}, "activation energy with equilibrium vacancies, eV": {"Rh-rich (where Al vacancies cost nothing)": {"r²SCAN": 2.29, "PBEsol": 2.26, "RPBE": 2.03, "optB86b-vdW": 2.11}, "Al-rich (where Rh vacancies cost nothing)": {"r²SCAN": 4.07, "PBEsol": 4.19, "RPBE": 3.62, "optB86b-vdW": 3.84}}, "binding energy of the lowest pair, eV": {"r²SCAN": -0.09, "PBEsol": -0.08, "RPBE": -0.08, "optB86b-vdW": -0.08}, "activation energy at a fixed concentration of vacancies, eV": {"r²SCAN": 2.29, "PBEsol": 2.21, "RPBE": 2.03, "optB86b-vdW": 2.11}, "r²SCAN binding energy of a pair 5.16 Å apart, eV": -0.09, "the path's highest hop that moves the guest": {"in which": "the guest moves 2.85 Å", "its top over the lowest pair, eV": {"r²SCAN": 2.18, "PBEsol": 2.12, "RPBE": 1.95, "optB86b-vdW": 2.03}}, "directions": "That barrier is for travel in all three dimensions.", "agreement": "r²SCAN, PBEsol, RPBE and optB86b-vdW put the migration barrier from 1.95 to 2.20 eV, a spread of 11% of r²SCAN's value."}, "rates": {"about": "Each is log₁₀ of a rate in s⁻¹, as ν exp(−E/kT) with that functional's energy. ν is 6.9 THz, the frequency in a sine-shaped well of the limiting hop's r²SCAN height, length and mass. That leaves out the entropy and the number of equivalent hops, which can add two or more decades, and an error of 0.1 eV is 0.75 decades at 400 °C.", "one pair's passages over the highest saddle": {"100 °C": {"r²SCAN": -16.9, "PBEsol": -15.9, "RPBE": -13.5, "optB86b-vdW": -14.6}, "400 °C": {"r²SCAN": -3.6, "PBEsol": -3.1, "RPBE": -1.8, "optB86b-vdW": -2.4}, "800 °C": {"r²SCAN": 2.5, "PBEsol": 2.8, "RPBE": 3.7, "optB86b-vdW": 3.3}}}, "the lowest form, in r²SCAN": {"form": "The guest is on a site of Al, 0.02 Å from its centre. Empty site: Al (5.1 Å from the guest).", "guest's nearest atoms' distances, Å": {"Rh": [2.61, 2.62, 2.62, 2.62, 2.63, 2.63, 2.63, 2.65], "Al": [2.95, 2.95, 2.95, 2.98, 2.98, 2.98]}, "guest's Bader charge, e": 1.62, "guest's Bader volume, Å³": 4.7, "guest's moment, μB": 0.0, "relaxation volume, Å³": -4.3, "atoms around the guest (x y z from it, Å)": "Rh 1.51 -1.51 1.51; Rh 1.51 -1.51 -1.53; Rh -1.53 -1.51 1.51; Rh 1.51 1.53 1.51; Rh 1.50 1.53 -1.53; Rh -1.53 1.53 1.50; Rh -1.53 -1.50 -1.53; Rh -1.53 1.53 -1.53; Al 2.95 0.00 0.00; Al 0.00 0.00 2.95; Al 0.00 -2.95 0.00; Al -0.01 2.98 -0.01; Al -2.98 0.01 -0.01; Al -0.01 0.01 -2.98"}, "the highest saddle, in r²SCAN": {"on a hop in which": "an atom of Al moves 2.86 Å", "that atom's nearest atoms' distances, Å": {"Rh": [2.29, 2.29, 2.3, 2.3]}, "guest's nearest atoms' distances, Å": {"Rh": [2.61, 2.61, 2.62, 2.62, 2.66, 2.66, 2.66, 2.66], "Al": [2.95, 2.97, 2.99, 2.99, 3.01, 3.27]}, "guest's Bader charge, e": 1.61, "guest's Bader volume, Å³": 4.8, "guest's moment, μB": 0.0, "relaxation volume, Å³": 2.8, "atoms around the guest (x y z from it, Å)": "Rh -1.52 -1.46 1.54; Rh -1.52 -1.46 -1.54; Rh 1.52 -1.34 1.67; Rh 1.52 -1.34 -1.67; Rh -1.52 1.57 1.51; Rh -1.52 1.57 -1.51; Rh 1.51 1.58 -1.52; Rh 1.51 1.58 1.52; Al -2.95 0.03 0.00; Al 2.97 0.01 0.00; Al -0.04 0.07 2.99; Al -0.04 0.07 -2.99; Al 0.00 3.01 0.00; Al 1.51 -2.90 0.00"}, "path": {"about": "Energies here are r²SCAN's with the quicker settings, over form A, which is the lowest with the final ones. These hops can be repeated without end, and each round advances the guest by 2.11 Å along [1 0 -1] on average.", "forms": {"A": {"energy, eV": 0.0, "form": "The guest is on a site of Al, 0.02 Å from its centre. Empty site: Al (5.1 Å from the guest)."}, "B": {"energy, eV": 0.01, "form": "The guest is on a site of Al, 0.01 Å from its centre. Empty site: Al (4.2 Å from the guest)."}, "C": {"energy, eV": 0.15, "form": "The guest is on a site of Al, 0.06 Å from its centre. Empty site: Al (2.9 Å from the guest)."}}, "hops": [{"from": "B", "to": "C", "in which": "an atom of Al moves 2.86 Å", "top, eV": 2.19}, {"from": "C", "to": "C", "in which": "the guest moves 2.85 Å", "top, eV": 2.16}, {"from": "C", "to": "B", "in which": "an atom of Al moves 2.86 Å", "top, eV": 2.19}]}, "run_times": ["r²SCAN relaxation of the perfect supercell, in our DFT code (108 atoms): 87 s on 16 vCPUs (AMD EPYC).", "r²SCAN single points at the full cutoff, on the fine mesh with a search for lower electronic states, and on the coarse mesh, in our DFT code, 7 runs (107 to 108 atoms): 42 to 49 s each on one H100.", "single points in PBEsol, RPBE, optB86b-vdW, in our DFT code, 4 runs (107 to 108 atoms): 9 to 22 s each on one H100.", "relaxations of a reference crystal or molecule in each functional, in our DFT code, 8 runs (1 to 2 atoms): 5 to 16 s each on 8 vCPUs (AMD EPYC).", "a search for forms and paths with the learned potential PET-OMat-S 1.0, which only proposes structures (107 atoms): 722 s on 8 vCPUs (AMD EPYC).", "a stretch of the search for the lowest path, which is many r²SCAN relaxations and elastic bands, in our DFT code (107 atoms): 53 s on one H100.", "a search for single sites' forms with the learned potential PET-OMat-S 1.0, which only proposes structures, 2 runs (107 to 108 atoms): 47 to 154 s each on 4 vCPUs (AMD EPYC, Intel Xeon).", "r²SCAN relaxations of one site, in our DFT code, 2 runs (107 to 108 atoms): 57 to 104 s each on 8 vCPUs (AMD EPYC, Intel Xeon Platinum 8375C)."]}